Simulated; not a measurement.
{"formula": "Ba3MgMo2O9", "space_group": "C2", "property": "infrared spectrum", "method": {"name": "r²SCAN+U (U = 2.7 eV on Mo), from the harmonic vibrations at Γ and the Born charges, with those charges from Berry phases, and with the electronic permittivity in HSE06", "program": "dft", "known_error": "In our tests of r²SCAN on 200 measured infrared and Raman lines of 41 crystals, half of the frequencies were within 1.6% and nine in ten within 7%, soft ones worst, but no intensity was compared with a measurement; none of those tests was on a magnet."}, "notes": ["In our tests HSE06's electronic permittivity was 5% below the measured one in MnO, and 7 to 25% below PBEsol+U's in four oxides.", "By symmetry, the optical modes are 20A + 22B, seen in both Raman and infrared spectra.", "Only a few kinds of bond are examined in naming a mode's motion, so it may also stretch others.", "The lines are at their harmonic, transverse frequencies. Stability away from Γ wasn't calculated. Intensities are areas, averaged over directions and for a mole of the formula as it's written. A relative one has the largest as 100. Brackets give the direction of the field that is absorbed. Only the main shares of the kinetic energy are given.", "The remaining notes are on the crystal's structure and ground state.", "The gap in r²SCAN+U may be too narrow, but a U on Mo or W can also open a gap in a crystal that is really a metal.", "r²SCAN+U can choose the wrong magnetic order, or give one to a crystal that really has none.", "A U can give moments to a compound with one d electron that really has none, as it does the metal SrVO₃, and VO₂, whose ions really pair.", "With a U, an order of the d orbitals can distort a crystal far more than it really does."], "caution": "Some of these results are doubtful; see the notes after them.", "structure": {"cell": {"a": 10.031, "b": 5.716, "c": 7.052, "beta": 90.93}, "sites": [["Ba", "2a", 0, 0, 0], ["Ba", "4c", 0.1665, 0.4946, 0.3361], ["Mg", "2b", 0, 0.9993, 0.5], ["Mo", "4c", 0.1658, 0.4945, 0.8248], ["O", "2a", 0, 0.4987, 0], ["O", "4c", 0.0862, 0.2519, 0.6735], ["O", "4c", 0.0877, 0.736, 0.681], ["O", "4c", 0.1726, 0.9913, 0.3285], ["O", "4c", 0.247, 0.2735, 0.0012]], "relaxed_in": "r²SCAN+U (U = 2.7 eV on Mo)", "starting_structure": "a calculated one from the Alexandria database"}, "values": {"infrared_active_lines": 42, "strongest_line_cm-1": 272, "its_intensity_km_per_mol": 1812, "total_intensity_km_per_mol": 17609, "highest_polar_longitudinal_frequency_cm-1": 777, "lines": [{"frequency_cm-1": 104, "symmetry": "B (⊥ b)", "relative_intensity": 1, "raman_active": true, "kinetic_energy": "Ba 95%"}, {"frequency_cm-1": 104, "symmetry": "A (∥ b)", "relative_intensity": 0, "raman_active": true, "kinetic_energy": "Ba 92%"}, {"frequency_cm-1": 105, "symmetry": "A (∥ b)", "relative_intensity": 0, "raman_active": true, "kinetic_energy": "Ba 93%"}, {"frequency_cm-1": 105, "symmetry": "B (⊥ b)", "relative_intensity": 0, "raman_active": true, "kinetic_energy": "Ba 93%"}, {"frequency_cm-1": 112, "symmetry": "B (⊥ b)", "relative_intensity": 0, "raman_active": true, "kinetic_energy": "Ba 95%"}, {"frequency_cm-1": 113, "symmetry": "A (∥ b)", "relative_intensity": 0, "raman_active": true, "kinetic_energy": "Ba 97%"}, {"frequency_cm-1": 142, "symmetry": "B (⊥ b)", "relative_intensity": 31, "raman_active": true, "kinetic_energy": "Ba 48%, O 26%, Mo 24%"}, {"frequency_cm-1": 142, "symmetry": "A (∥ b)", "relative_intensity": 30, "raman_active": true, "kinetic_energy": "Ba 48%, O 26%, Mo 25%"}, {"frequency_cm-1": 151, "symmetry": "B (⊥ b)", "relative_intensity": 28, "raman_active": true, "kinetic_energy": "Ba 47%, O 26%, Mo 25%"}, {"frequency_cm-1": 171, "symmetry": "B (⊥ b)", "relative_intensity": 3, "raman_active": true, "kinetic_energy": "O 62%, Mo 30%"}, {"frequency_cm-1": 171, "symmetry": "A (∥ b)", "relative_intensity": 0, "raman_active": true, "kinetic_energy": "O 85%"}, {"frequency_cm-1": 176, "symmetry": "A (∥ b)", "relative_intensity": 2, "raman_active": true, "kinetic_energy": "O 77%, Mo 17%"}, {"frequency_cm-1": 186, "symmetry": "A (∥ b)", "relative_intensity": 2, "raman_active": true, "kinetic_energy": "O 93%"}, {"frequency_cm-1": 186, "symmetry": "B (⊥ b)", "relative_intensity": 0, "raman_active": true, "kinetic_energy": "O 94%"}, {"frequency_cm-1": 192, "symmetry": "B (⊥ b)", "relative_intensity": 9, "raman_active": true, "kinetic_energy": "O 97%"}, {"frequency_cm-1": 229, "symmetry": "A (∥ b)", "relative_intensity": 47, "raman_active": true, "kinetic_energy": "Mo 49%, O 46%"}, {"frequency_cm-1": 267, "symmetry": "B (⊥ b)", "relative_intensity": 38, "raman_active": true, "kinetic_energy": "O 86%"}, {"frequency_cm-1": 267, "symmetry": "A (∥ b)", "relative_intensity": 22, "raman_active": true, "kinetic_energy": "O 64%, Mo 33%"}, {"frequency_cm-1": 272, "symmetry": "B (⊥ b)", "relative_intensity": 100, "raman_active": true, "kinetic_energy": "O 45%, Mg 42%"}, {"frequency_cm-1": 284, "symmetry": "B (⊥ b)", "relative_intensity": 57, "raman_active": true, "kinetic_energy": "O 45%, Mg 38%, Mo 17%"}, {"frequency_cm-1": 290, "symmetry": "A (∥ b)", "relative_intensity": 3, "raman_active": true, "kinetic_energy": "O 68%, Mo 28%"}, {"frequency_cm-1": 303, "symmetry": "A (∥ b)", "relative_intensity": 34, "raman_active": true, "kinetic_energy": "O 88%"}, {"frequency_cm-1": 309, "symmetry": "A (∥ b)", "relative_intensity": 78, "raman_active": true, "kinetic_energy": "O 64%, Mg 18%, Mo 18%"}, {"frequency_cm-1": 310, "symmetry": "B (⊥ b)", "relative_intensity": 95, "raman_active": true, "kinetic_energy": "O 42%, Mg 37%, Mo 20%"}, {"frequency_cm-1": 321, "symmetry": "B (⊥ b)", "relative_intensity": 59, "raman_active": true, "kinetic_energy": "O 52%, Mo 31%"}, {"frequency_cm-1": 322, "symmetry": "A (∥ b)", "relative_intensity": 0, "raman_active": true, "kinetic_energy": "Mg 59%, O 26%, Mo 15%"}, {"frequency_cm-1": 329, "symmetry": "B (⊥ b)", "relative_intensity": 20, "raman_active": true, "kinetic_energy": "O 37%, Mg 36%, Mo 26%"}, {"frequency_cm-1": 359, "symmetry": "B (⊥ b)", "relative_intensity": 4, "raman_active": true, "kinetic_energy": "O 90%"}, {"frequency_cm-1": 362, "symmetry": "A (∥ b)", "relative_intensity": 1, "raman_active": true, "kinetic_energy": "O 86%"}, {"frequency_cm-1": 376, "symmetry": "A (∥ b)", "relative_intensity": 0, "raman_active": true, "kinetic_energy": "O 93%"}, {"frequency_cm-1": 385, "symmetry": "B (⊥ b)", "relative_intensity": 4, "raman_active": true, "kinetic_energy": "O 96%"}, {"frequency_cm-1": 410, "symmetry": "B (⊥ b)", "relative_intensity": 2, "raman_active": true, "kinetic_energy": "O 89%"}, {"frequency_cm-1": 415, "symmetry": "A (∥ b)", "relative_intensity": 0, "raman_active": true, "kinetic_energy": "O 90%"}, {"frequency_cm-1": 498, "symmetry": "B (⊥ b)", "relative_intensity": 49, "raman_active": true, "kinetic_energy": "O 99%", "motion": "stretches Mo–O"}, {"frequency_cm-1": 531, "symmetry": "A (∥ b)", "relative_intensity": 18, "raman_active": true, "kinetic_energy": "O 94%", "motion": "stretches Mo–O"}, {"frequency_cm-1": 547, "symmetry": "A (∥ b)", "relative_intensity": 37, "raman_active": true, "kinetic_energy": "O 90%", "motion": "stretches Mo–O"}, {"frequency_cm-1": 564, "symmetry": "B (⊥ b)", "relative_intensity": 60, "raman_active": true, "kinetic_energy": "O 94%", "motion": "stretches Mo–O"}, {"frequency_cm-1": 586, "symmetry": "B (⊥ b)", "relative_intensity": 17, "raman_active": true, "kinetic_energy": "O 85%", "motion": "stretches Mo–O"}, {"frequency_cm-1": 604, "symmetry": "B (⊥ b)", "relative_intensity": 52, "raman_active": true, "kinetic_energy": "O 94%", "motion": "stretches Mo–O"}, {"frequency_cm-1": 630, "symmetry": "A (∥ b)", "relative_intensity": 57, "raman_active": true, "kinetic_energy": "O 92%", "motion": "stretches Mo–O"}, {"frequency_cm-1": 746, "symmetry": "B (⊥ b)", "relative_intensity": 9, "raman_active": true, "kinetic_energy": "O 99%", "motion": "stretches Mo–O"}, {"frequency_cm-1": 777, "symmetry": "A (∥ b)", "relative_intensity": 0, "raman_active": true, "kinetic_energy": "O 94%", "motion": "stretches Mo–O"}]}, "ground_state": {"method": "r²SCAN+U", "program": "dft", "energy_above_hull_meV_per_atom": 12, "magnetic_order": "antiferromagnetic"}, "notes_on_the_results": {"notes": ["The second strongest line, at 310 cm⁻¹, is 95% as strong as the strongest, so a small error could make them change places.", "The Born charges, as means over directions and each element's atoms, are 2.79 for Ba, 3.07 for Mg, 6.13 for Mo and −2.63 for O. A line's dipole needn't follow from the mean Born charges, since their principal values run from 1.85 to 3.30 for Ba and from −5.01 to −1.50 for O.", "The remaining notes are on the crystal's structure and ground state.", "The crystal's relaxation began in space group P-3m1 with 15 atoms in the primitive cell, and didn't keep that symmetry."]}, "run_times": {"this_property": ["r²SCAN+U finite-difference Γ-point phonons with their ground state (30 atoms, 60 k-points, spin-polarised): 42 min on 16 vCPUs (Intel Xeon).", "r²SCAN+U single point with Berry-phase polarisation, 46 runs (30 atoms, 168 k-points, spin-polarised): 88 s to 6.6 min each on 16 vCPUs (Intel Xeon), summing to 2.6 h.", "HSE06 single point (30 atoms, 18 k-points, spin-polarised): 8.7 min on 16 vCPUs (Intel Xeon).", "HSE06 DFPT permittivity and Born charges with their ground state (30 atoms, 18 k-points, further k-points of its own for the field's response, spin-polarised): 16 min on 32 vCPUs (Intel Xeon).", "Together these used 64 vCPU-hours."]}}